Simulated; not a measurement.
{"formula": "Fe3CoAl4", "space_group": "P4/mmm", "property": "surface energy and work function", "of": {"face": "(1 0 4)", "termination": "Fe3CoAl4, with Fe3CoAl4 at 2.09 Å beneath it as cut"}, "method": {"name": "r²SCAN on a slab", "program": "dft", "known_error": "In our r²SCAN tests on four faces of Fe and Ni, work functions were 0.25 to 1.0 eV too low, and Fe's mean surface energy matched measurement; other magnets' are untested."}, "notes": ["Those differ slightly, which adds to the error of any difference between the runs, and can by itself fail a check.", "The slab was started in the crystal's magnetic order, and no other was tried at the face.", "The surface stress is rough: in our test on one face of a metal, it went from 0.8 to 1.9 N/m with the mesh and the thickness.", "The moments are sizes, for each element's outermost atoms, however deep those lie. Each is within a sphere whose radius is about 0.4 of its atom's shortest bond, so a change in that bond at the face changes the value by that alone.", "The slab is bare and stoichiometric. A learned potential (PET-OMat) chose its cut and starting positions, from which r²SCAN relaxed it. A reconstruction may have been missed, and no other thickness was tried.", "The remaining notes are on the crystal's structure and ground state.", "r²SCAN puts the magnetic metals Cr, Fe and Co too low in energy beside many of their compounds, so one that has been made can seem unstable, most of all where that element is among its competing phases.", "r²SCAN can give a metal moments that are too large, or that the real one lacks, and can choose the wrong order."], "caution": "The crystal's structure or ground state is in some doubt; see the notes after the results.", "structure": {"cell": {"a": 2.761, "c": 12.864}, "sites": [["Fe", "1a", 0, 0, 0], ["Fe", "2g", 0, 0, 0.2579], ["Co", "1b", 0, 0, 0.5], ["Al", "2h", 0.5, 0.5, 0.1291], ["Al", "2h", 0.5, 0.5, 0.3861]], "relaxed_in": "r²SCAN", "starting_structure": "a calculated one from the Alexandria database", "slab": {"atoms": 96, "thickness_A": 12.6, "surface_cell": {"a": 5.52, "b": 16.95, "gamma": 90.0}}}, "values": {"surface_energy_J_per_m2": 2.09, "work_function_eV": 4.59, "tensile_surface_stress_averaged_over_directions_N_per_m": 1.6, "outer_atoms_move_out_from_slab_middle_A": {"Al": 0.12, "Fe": -0.08, "Co": 0.03}, "moment_within_spheres_of_topmost_atoms_μB": {"Fe": 2.62, "Co": 1.16}, "their_moment_within_spheres_in_the_crystal_μB": {"Fe": 2.17, "Co": 0.67}}, "ground_state": {"method": "r²SCAN", "program": "dft", "energy_above_hull_meV_per_atom": 15, "magnetic_order": "antiferromagnetic"}, "notes_on_the_results": {"notes": ["The cut breaks 25.6 Fe–Al (2.56 Å), 8.5 Al–Al (2.76 Å), 8.5 Co–Al (2.44 Å), 6.4 Fe–Fe (2.76 Å) and 2.1 Co–Co (2.76 Å) bonds per nm², for the two new faces together.", "The remaining notes are on the crystal's structure and ground state.", "Against the structure on which the magnetic orders were first compared, the lowest one's relaxation strains the crystal by up to 6.5% and shifts atoms by up to 0.07 Å."]}, "run_times": {"this_property": ["The learned potential PET-OMat, first guess at the structure, which DFT may not use (16 atoms): 15 s on 4 vCPUs (Intel Xeon).", "The learned potential PET-OMat, screening and relaxations of candidate slabs, 4 runs: from 39 s (at most 96 atoms, 1 face) to 2.8 min (at most 96 atoms, 11 faces) on 16 vCPUs (AMD EPYC), summing to 6.0 min.", "r²SCAN relaxation in a fixed cell, 2 runs (spin-polarised, cell with vacuum, 6 steps): 20 s (16 atoms, 100 k-points) and 3.2 min (96 atoms, 21 k-points) on 16 vCPUs.", "r²SCAN single point, 2 runs (spin-polarised): 2.3 min (96 atoms, 40 k-points, cell with vacuum) and 3.0 min (16 atoms, 1,240 k-points) on 16 vCPUs (AMD EPYC).", "r²SCAN single point, 2 runs (16 atoms, spin-polarised): 53 s (196 k-points, cell with vacuum) and 61 s (1,176 k-points) on 4 vCPUs (Intel Xeon).", "r²SCAN relaxation in a fixed cell (16 atoms, 100 k-points, spin-polarised, cell with vacuum, 5 steps): 2.2 min on 16 vCPUs (AMD EPYC).", "r²SCAN single point (16 atoms, 196 k-points, spin-polarised, cell with vacuum): 90 s on 16 vCPUs (AMD EPYC).", "r²SCAN relaxation in a fixed cell (64 atoms, 21 k-points, spin-polarised, cell with vacuum, 5 steps): 1.9 min on 16 vCPUs (AMD EPYC).", "r²SCAN single point, 2 runs (spin-polarised): 75 s (16 atoms, 1,200 k-points) and 1.9 min (64 atoms, 50 k-points, cell with vacuum) on 16 vCPUs.", "Together these used 6.4 vCPU-hours.", "These runs were for 4 cuts of its faces together."]}}